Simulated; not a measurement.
{"formula": "Sr3Zn2Ge2", "space_group": "C2/m", "property": "plasma frequency and Fermi velocity", "method": {"name": "r²SCAN", "program": "The DFT code and BoltzTraP2 26.3.1", "known_error": "In our tests on 28 metals, its plasma frequencies missed the measured ones by 13% in the median and were mostly too high, most of all in the magnets Fe and FeSn, at 1.7 and 2.6 times the measured."}, "notes": ["BoltzTraP2 interpolated the bands from 2220 irreducible k-points. The sums over the Fermi surface are at 300 K, without spin–orbit coupling. The plasma frequency is Drude's, unscreened. All electrons are taken to have one mean free path λ, which isn't calculated. Correlations that make electrons heavier are left out."], "structure": {"cell": {"a": 11.484, "b": 4.723, "c": 7.542, "beta": 111.15}, "sites": [["Sr", "2a", 0, 0, 0], ["Sr", "4i", 0.1707, 0, 0.624], ["Zn", "4i", 0.307, 0, 0.0714], ["Ge", "4i", 0.4758, 0, 0.6634]], "relaxed_in": "r²SCAN", "starting_structure": "a calculated one from the Alexandria database"}, "values": {"plasma_frequency_eV": 2.62, "rms_fermi_velocity_1e5_m_per_s": 3.96, "resistivity_times_mean_free_path_1e-16_ohm_m2": 31.3, "lowest_plasma_frequency_eV": 1.77, "highest_plasma_frequency_eV": 3.08, "resistivity_times_mean_free_path_along_best_axis_1e-16_ohm_m2": 22.0, "resistivity_times_mean_free_path_along_worst_axis_1e-16_ohm_m2": 62.6}, "ground_state": {"method": "r²SCAN", "program": "dft", "energy_above_hull_meV_per_atom": 86, "magnetic_order": "none"}, "notes_on_the_results": {"notes": ["The plasma frequency is 3.08 eV at 21° from c, 2.82 along b and 1.77 at 4° from [101], with a root mean square of 2.62. On their own k-mesh, these sums have 0.46 states per eV and atom at the Fermi level.", "The resistivity times λ is 22.0 × 10⁻¹⁶ Ω m² at 18° from [10−1], 29.1 along b and 62.6 at 7° from [101], with a harmonic mean of 31.3."]}, "run_times": {"this_property": ["r²SCAN single point with band energies, 7 runs (7 atoms, 240 k-points): from 11 s (bands at 128 k-points) to 31 s (bands at 2,220 k-points) on 16 vCPUs (AMD EPYC), summing to 2.2 min.", "BoltzTraP2, band interpolation and Boltzmann transport, 4 runs (7 atoms, 4 bands): from 3 s (128 irreducible k-points) to 23 s (2,220 irreducible k-points) on 4 vCPUs (AMD EPYC), summing to 34 s.", "Together these used 37 vCPU-minutes."]}}